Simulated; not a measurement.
{"formula": "Co2TaSe3", "space_group": "P2_1/m", "property": "Bader charges", "method": {"name": "r²SCAN+rVV10, with Bader's analysis of the density", "program": "our DFT code", "known_error": "In our tests on over 100 crystals, our DFT code's and VASP's mean charges of an element differed by 0.01 e in the median, and by about 0.3 e at most, in perchlorates, where our DFT code's match a calculation with all the electrons."}, "notes": ["Sites are numbered by element in the order of the structure's list, and are given only where an element's atoms differ by 0.05 e or more.", "A Bader charge is not an oxidation state: in a salt it's usually smaller, and in an alloy it also counts how the atoms share the space.", "Our own script averages the atoms' charges, and gives any maximum of the density on a bond between two like atoms of a non-metal or metalloid to those atoms.", "Electrons between the atoms, as in an electride, count as an atom's unless the density has a maximum there.", "The values leave out spin–orbit coupling.", "The remaining notes are on the crystal's structure and ground state.", "r²SCAN+rVV10 can give a metal moments that are too large, or that the real one lacks, and can choose the wrong order.", "r²SCAN puts the magnetic metals Cr, Fe and Co too low in energy beside many of their compounds, so this crystal's energy above the hull may be too high."], "caution": "The crystal's structure or ground state is in some doubt; see the notes after the results.", "structure": {"cell": {"a": 6.977, "b": 3.612, "c": 9.619, "beta": 103.17}, "sites": [["Co", "2e", 0.0447, 0.25, 0.4283], ["Co", "2e", 0.6114, 0.25, 0.0843], ["Ta", "2e", 0.2066, 0.25, 0.7006], ["Se", "2e", 0.5637, 0.25, 0.8266], ["Se", "2e", 0.7252, 0.25, 0.4919], ["Se", "2e", 0.9617, 0.25, 0.171]], "relaxed_in": "r²SCAN+rVV10", "starting_structure": "a calculated one from the Alexandria database"}, "values": {"mean_charges_e": {"Co": 0.26, "Ta": 1.59, "Se": -0.7}, "charges_of_unlike_sites_e": {"Co1": 0.09, "Co2": 0.42, "Se1": -0.71, "Se2": -0.67, "Se3": -0.73}, "mean_basin_volumes_Å3": {"Co": 12.0, "Ta": 13.4, "Se": 26.9}}, "ground_state": {"method": "r²SCAN+rVV10", "program": "our DFT code", "energy_above_hull_meV_per_atom": 75, "magnetic_order": "antiferromagnetic", "kind_of_order_is_decided_in_this_method": false}, "notes_on_the_results": {"notes": ["The remaining notes are on the crystal's structure and ground state.", "The magnetic order is undecided, since the lowest states are too close to rank with confidence.", "Against the structure on which the magnetic orders were first compared, the lowest one's relaxation strains the crystal by up to 1.7% and shifts atoms by up to 0.15 Å.", "The ground state's bands, in r²SCAN+rVV10, touch or overlap only slightly, and that functional can close a real gap."]}, "run_times": {"this_property": ["Our DFT code, r²SCAN+rVV10 single point with Bader charges (24 atoms, 216 k-points, spin-polarised): 2.5 min on 16 vCPUs (Intel Xeon)."]}}